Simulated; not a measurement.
{"formula": "C13H8F2O", "space_group": "C2/c", "property": "spin–orbit splittings at the band edges", "method": {"name": "r²SCAN with spin–orbit coupling", "program": "dft", "known_error": "In our tests on 11 semiconductors with no atom heavier than tellurium, r²SCAN's split-off energies were typically 5% under the measured ones (in Carrier and Wei, arXiv:cond-mat/0403409), while its gaps are usually too narrow, and its spin splittings have had only one test against measurement (Sakano et al., arXiv:1205.3005)."}, "notes": ["The bands, and so the gap, were made self-consistent with spin–orbit coupling, with no atom moved.", "The crystal has an inversion, which with time reversal keeps every level twofold, so no band's spins are split.", "Coordinates of k are in the reciprocal axes of the conventional cell.", "The remaining notes are on the crystal's structure and ground state.", "In a crystal of molecules, the gap in r²SCAN+rVV10 was typically 35 to 45% narrower than by G₀W₀ in our tests."], "values": {"r²SCAN_gap_without_the_coupling_eV": 3.14, "r²SCAN_gap_with_the_coupling_eV": 3.14, "valence_top_at": "Γ", "conduction_bottom_at": "zone-boundary point k = (1, 0, 0)", "valence_spin_splitting_meV": 0, "valence_spin_splitting_coefficient_α_eV_Å": 0, "conduction_spin_splitting_meV": 0, "conduction_spin_splitting_coefficient_α_eV_Å": 0}, "structure": {"cell": {"a": 23.092, "b": 6.032, "c": 6.95, "beta": 100.27}, "sites": [["C", "4e", 0, 0.0324, 0.25], ["C", "8f", 0.0569, 0.1523, 0.2668], ["C", "8f", 0.0618, 0.3655, 0.1926], ["C", "8f", 0.1083, 0.0372, 0.3473], ["C", "8f", 0.1165, 0.4617, 0.1959], ["C", "8f", 0.1633, 0.1313, 0.354], ["C", "8f", 0.166, 0.342, 0.2763], ["H", "8f", 0.0231, 0.4583, 0.1294], ["H", "8f", 0.1041, 0.128, 0.9044], ["H", "8f", 0.1208, 0.374, 0.6373], ["H", "8f", 0.2033, 0.0455, 0.4174], ["O", "4e", 0, 0.8286, 0.25], ["F", "8f", 0.2193, 0.4354, 0.2804]], "relaxed_in": "r²SCAN+rVV10", "starting_structure": "a measured one from the Crystallography Open Database"}, "ground_state": {"method": "r²SCAN+rVV10", "program": "dft", "energy_above_hull_meV_per_atom": 250, "magnetic_order": "none"}, "notes_on_the_results": {"notes": ["Without the coupling, neither edge is a threefold level that lies clear of the other bands, so no split-off energy is given.", "The remaining notes are on the crystal's structure and ground state.", "Its volume ends 9% smaller and its cell's c ends 6% shorter than in the measured structure from which it began. The calculation leaves out thermal and zero-point expansion."]}, "run_times": {"this_property": ["r²SCAN single point, 2 runs (48 atoms): 6 s (25 k-points) and 9 s (100 k-points) on 16 vCPUs (AMD EPYC).", "r²SCAN single point with band energies, 2 runs (48 atoms, 25 k-points): 10 s (bands at 55 k-points) and 10 s (bands at 12 k-points) on 16 vCPUs (AMD EPYC).", "r²SCAN+SOC single point with band energies (48 atoms, 25 k-points, with a search for the band edges over many further k-points): 22 s on 16 vCPUs (AMD EPYC).", "Together these used 15 vCPU-minutes."]}}